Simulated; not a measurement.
{"material": "Bi in Au", "family": "solutes and stacking faults in silver and gold", "design": {"metal": "Au", "solute": "Bi"}, "subject": "A solute's effect on the intrinsic stacking fault of an fcc metal", "method": "The DFT code: r²SCAN with PAW at 420 eV and Gaussian smearing of 0.2 eV, extrapolated to none. Periodic stacks of six close-packed layers of four atoms, with and without an intrinsic fault, have their atoms relaxed in a fixed cell, on a mesh of 15×15×5 k-points, or 17×17×6 in Cu. A solute's volume comes from the stress in a cube of 108 atoms, which the learned potential PET-OMat relaxes first. It has 6×6×6 k-points, or 3×3×3 where a solute off centre leaves too little symmetry, which moved three solutes' volumes by 0.3 to 0.8 Å³. Solutes from Ti to Co, Nb to Ru and Ta to Os are given a starting spin. If PET-OMat finds that a rattle lowers any stack with the solute, all four start from its rattled minima. Those stacks, and the ones with spin in Ag or Au, have 11×11×4 k-points, or 13×13×5 in Cu.", "check_against_measurements": {"summary": "Six pure metals' faults were compared with the medians of electron microscopy's values (among them Cockayne 1971, Stobbs 1971, Jenkins 1972, Carter 1977, Mills 1989 and Balk 2001), and the ratio between two of them was about 30% off. Five solutes' slopes were 1.6 mJ/m² off for each at.%, against 2.7 for predicting no change: Sn in Ag (Ruff 1967), and in Cu, where ours were all steeper, Al (Carter 1977 and others), Mn (Phil. Mag. A 56, 161, 1987), Zn (Howie 1961) and Ge (J. Phys. Soc. Japan 18 Suppl. II, 118, 1963), the last two being single alloys of 8 to 10 at.% that we set against other studies' pure Cu. A sixth, Mg in Al (Kritzinger 1967), whose measured change is within its own error, was missed by 36. Those slopes took the pure metal as the zero. After tests in thicker stacks the third layer replaced it, and the same five are then 0.95 mJ/m² off, which is no fresh test. Differences between solutes were tested only within Cu, while nothing checks a solute in Au or the added volume.", "properties": {"slope of the stacking-fault energy": {"bar": "missed, with an error of 1.6 mJ/m² on five solutes in Cu and Ag, which is just at the bar and beats the 2.7 of predicting no change, though counting an imprecise measurement in Al would make both about 15, and the slope's zero has since been changed", "least_change_taken_as_resolved": "2.4 mJ/m² per at.%"}}}, "limits": "All is at 0 K. The solute takes the place of a metal atom and lies at random, so it doesn't gather at the fault, and whether it would dissolve or precipitate isn't tested. Each solute has six images of itself two bond lengths away in its layer, with their spins parallel. The third layer is the slope's zero, which leaves out whatever the solute does from afar, as by swelling the lattice. For six solutes in Cu, five of them picked since their third layer lay far from the pure metal's value, stacks of twelve layers gave slopes within 1.0 mJ/m² of these with their own farthest layer as the zero, and within 2.6 with the pure metal as the zero. All four slopes that were checked in Cu were 0.4 to 1.2 mJ/m² too negative, so the sign of a slope smaller than that is unsure. A solute with spin starts from one state in each cell, and no lower one is sought. In the DFT code, another start lowered the unrelaxed stack with the solute beside the fault by 0.04 to 0.06 eV for Ti in Ag, by 0.02 for V in Au, and by under 0.01 for six other pairs. There 0.01 eV is 0.4 mJ/m² in the slope, so the sign of Ti's in Ag is unsure.", "values": [{"property": "volume that one dissolved atom adds", "value": 11.326, "unit": "Å³"}, {"property": "stacking-fault energy of the pure metal", "value": 32.428, "unit": "mJ/m²"}, {"property": "slope of the stacking-fault energy", "value": -7.148, "unit": "mJ/m² per at.%"}], "report": "Au is fcc here, with a = 4.124 Å and a bulk modulus of 153 GPa.\nIn the grain, Bi (in place of one Au, 12 neighbours at 3.00 Å and the next at 4.12) changes the volume by +11.33 Å³, or +65% of one Au atom's. The learned potential PET-OMat relaxed that cell, and r²SCAN relaxed it further.\nAt 0 K, the intrinsic stacking fault of pure Au costs 32.4 mJ/m². With Bi as a quarter of the first, second or third layer from the fault, it costs -22.0, 20.3 or 43.8. In so thin a stack the solute's images can shift all three alike, so the third is taken as the zero. A random solution has the first two's differences from it on both sides of the fault, so each at.% changes the fault's energy by -7.15 mJ/m².", "cells": [{"cell": "clean grain", "dft_version": "0.2.0", "k_mesh": [6, 6, 6], "energy_eV": -1421658.4147126144, "stress_GPa": [[-0.0061, 0.0, 0.0], [0.0, -0.0061, 0.0], [0.0, 0.0, -0.0061]], "total_site_moment_bohr_magnetons": 0.0, "start_made_by": "the ideal lattice", "start_angstrom": {"symbols": ["Au", "Au", "Au", "Au", "Au", "Au", "Au", "Au", "Au", "Au", "Au", "Au", "Au", "Au", "Au", "Au", "Au", "Au", "Au", "Au", "Au", "Au", "Au", "Au", "Au", "Au", "Au", "Au", "Au", "Au", "Au", "Au", "Au", "Au", "Au", "Au", "Au", "Au", "Au", "Au", "Au", "Au", "Au", "Au", "Au", "Au", "Au", "Au", "Au", "Au", "Au", "Au", "Au", "Au", "Au", "Au", "Au", "Au", "Au", "Au", "Au", "Au", "Au", "Au", "Au", "Au", "Au", "Au", "Au", "Au", "Au", "Au", "Au", "Au", "Au", "Au", "Au", "Au", "Au", "Au", "Au", "Au", "Au", "Au", "Au", "Au", "Au", "Au", "Au", "Au", "Au", "Au", "Au", "Au", "Au", "Au", "Au", "Au", "Au", "Au", "Au", "Au", "Au", "Au", "Au", "Au", "Au", "Au"], "cell": [[12.3729, 0.0, 0.0], [0.0, 12.3729, 0.0], [0.0, 0.0, 12.3729]], "positions": [[0.0, 0.0, 0.0], [0.0, 2.06215, 2.06215], [2.06215, 0.0, 2.06215], [2.06215, 2.06215, 0.0], [0.0, 0.0, 4.1243], [0.0, 2.06215, 6.18645], [2.06215, 0.0, 6.18645], [2.06215, 2.06215, 4.1243], [0.0, 0.0, 8.2486], [0.0, 2.06215, 10.31075], [2.06215, 0.0, 10.31075], [2.06215, 2.06215, 8.2486], [0.0, 4.1243, 0.0], [0.0, 6.18645, 2.06215], [2.06215, 4.1243, 2.06215], [2.06215, 6.18645, 0.0], [0.0, 4.1243, 4.1243], [0.0, 6.18645, 6.18645], [2.06215, 4.1243, 6.18645], [2.06215, 6.18645, 4.1243], [0.0, 4.1243, 8.2486], [0.0, 6.18645, 10.31075], [2.06215, 4.1243, 10.31075], [2.06215, 6.18645, 8.2486], [0.0, 8.2486, 0.0], [0.0, 10.31075, 2.06215], [2.06215, 8.2486, 2.06215], [2.06215, 10.31075, 0.0], [0.0, 8.2486, 4.1243], [0.0, 10.31075, 6.18645], [2.06215, 8.2486, 6.18645], [2.06215, 10.31075, 4.1243], [0.0, 8.2486, 8.2486], [0.0, 10.31075, 10.31075], [2.06215, 8.2486, 10.31075], [2.06215, 10.31075, 8.2486], [4.1243, 0.0, 0.0], [4.1243, 2.06215, 2.06215], [6.18645, 0.0, 2.06215], [6.18645, 2.06215, 0.0], [4.1243, 0.0, 4.1243], [4.1243, 2.06215, 6.18645], [6.18645, 0.0, 6.18645], [6.18645, 2.06215, 4.1243], [4.1243, 0.0, 8.2486], [4.1243, 2.06215, 10.31075], [6.18645, 0.0, 10.31075], [6.18645, 2.06215, 8.2486], [4.1243, 4.1243, 0.0], [4.1243, 6.18645, 2.06215], [6.18645, 4.1243, 2.06215], [6.18645, 6.18645, 0.0], [4.1243, 4.1243, 4.1243], [4.1243, 6.18645, 6.18645], [6.18645, 4.1243, 6.18645], [6.18645, 6.18645, 4.1243], [4.1243, 4.1243, 8.2486], [4.1243, 6.18645, 10.31075], [6.18645, 4.1243, 10.31075], [6.18645, 6.18645, 8.2486], [4.1243, 8.2486, 0.0], [4.1243, 10.31075, 2.06215], [6.18645, 8.2486, 2.06215], [6.18645, 10.31075, 0.0], [4.1243, 8.2486, 4.1243], [4.1243, 10.31075, 6.18645], [6.18645, 8.2486, 6.18645], [6.18645, 10.31075, 4.1243], [4.1243, 8.2486, 8.2486], [4.1243, 10.31075, 10.31075], [6.18645, 8.2486, 10.31075], [6.18645, 10.31075, 8.2486], [8.2486, 0.0, 0.0], [8.2486, 2.06215, 2.06215], [10.31075, 0.0, 2.06215], [10.31075, 2.06215, 0.0], [8.2486, 0.0, 4.1243], [8.2486, 2.06215, 6.18645], [10.31075, 0.0, 6.18645], [10.31075, 2.06215, 4.1243], [8.2486, 0.0, 8.2486], [8.2486, 2.06215, 10.31075], [10.31075, 0.0, 10.31075], [10.31075, 2.06215, 8.2486], [8.2486, 4.1243, 0.0], [8.2486, 6.18645, 2.06215], [10.31075, 4.1243, 2.06215], [10.31075, 6.18645, 0.0], [8.2486, 4.1243, 4.1243], [8.2486, 6.18645, 6.18645], [10.31075, 4.1243, 6.18645], [10.31075, 6.18645, 4.1243], [8.2486, 4.1243, 8.2486], [8.2486, 6.18645, 10.31075], [10.31075, 4.1243, 10.31075], [10.31075, 6.18645, 8.2486], [8.2486, 8.2486, 0.0], [8.2486, 10.31075, 2.06215], [10.31075, 8.2486, 2.06215], [10.31075, 10.31075, 0.0], [8.2486, 8.2486, 4.1243], [8.2486, 10.31075, 6.18645], [10.31075, 8.2486, 6.18645], [10.31075, 10.31075, 4.1243], [8.2486, 8.2486, 8.2486], [8.2486, 10.31075, 10.31075], [10.31075, 8.2486, 10.31075], [10.31075, 10.31075, 8.2486]]}, "relaxed_by_dft_angstrom": {"symbols": ["Au", "Au", "Au", "Au", "Au", "Au", "Au", "Au", "Au", "Au", "Au", "Au", "Au", "Au", "Au", "Au", "Au", "Au", "Au", "Au", "Au", "Au", "Au", "Au", "Au", "Au", "Au", "Au", "Au", "Au", "Au", "Au", "Au", "Au", "Au", "Au", "Au", "Au", "Au", "Au", "Au", "Au", "Au", "Au", "Au", "Au", "Au", "Au", "Au", "Au", "Au", "Au", "Au", "Au", "Au", "Au", "Au", "Au", "Au", "Au", "Au", "Au", "Au", "Au", "Au", "Au", "Au", "Au", "Au", "Au", "Au", "Au", "Au", "Au", "Au", "Au", "Au", "Au", "Au", "Au", "Au", "Au", "Au", "Au", "Au", "Au", "Au", "Au", "Au", "Au", "Au", "Au", "Au", "Au", "Au", "Au", "Au", "Au", "Au", "Au", "Au", "Au", "Au", "Au", "Au", "Au", "Au", "Au"], "cell": [[12.3729, 0.0, 0.0], [0.0, 12.3729, 0.0], [0.0, 0.0, 12.3729]], "positions": [[0.0, 0.0, 0.0], [0.0, 2.06215, 2.06215], [2.06215, 0.0, 2.06215], [2.06215, 2.06215, 0.0], [0.0, 0.0, 4.1243], [0.0, 2.06215, 6.18645], [2.06215, 0.0, 6.18645], [2.06215, 2.06215, 4.1243], [0.0, 0.0, 8.2486], [0.0, 2.06215, 10.31075], [2.06215, 0.0, 10.31075], [2.06215, 2.06215, 8.2486], [0.0, 4.1243, 0.0], [0.0, 6.18645, 2.06215], [2.06215, 4.1243, 2.06215], [2.06215, 6.18645, 0.0], [0.0, 4.1243, 4.1243], [0.0, 6.18645, 6.18645], [2.06215, 4.1243, 6.18645], [2.06215, 6.18645, 4.1243], [0.0, 4.1243, 8.2486], [0.0, 6.18645, 10.31075], [2.06215, 4.1243, 10.31075], [2.06215, 6.18645, 8.2486], [0.0, 8.2486, 0.0], [0.0, 10.31075, 2.06215], [2.06215, 8.2486, 2.06215], [2.06215, 10.31075, 0.0], [0.0, 8.2486, 4.1243], [0.0, 10.31075, 6.18645], [2.06215, 8.2486, 6.18645], [2.06215, 10.31075, 4.1243], [0.0, 8.2486, 8.2486], [0.0, 10.31075, 10.31075], [2.06215, 8.2486, 10.31075], [2.06215, 10.31075, 8.2486], [4.1243, 0.0, 0.0], [4.1243, 2.06215, 2.06215], [6.18645, 0.0, 2.06215], [6.18645, 2.06215, 0.0], [4.1243, 0.0, 4.1243], [4.1243, 2.06215, 6.18645], [6.18645, 0.0, 6.18645], [6.18645, 2.06215, 4.1243], [4.1243, 0.0, 8.2486], [4.1243, 2.06215, 10.31075], [6.18645, 0.0, 10.31075], [6.18645, 2.06215, 8.2486], [4.1243, 4.1243, 0.0], [4.1243, 6.18645, 2.06215], [6.18645, 4.1243, 2.06215], [6.18645, 6.18645, 0.0], [4.1243, 4.1243, 4.1243], [4.1243, 6.18645, 6.18645], [6.18645, 4.1243, 6.18645], [6.18645, 6.18645, 4.1243], [4.1243, 4.1243, 8.2486], [4.1243, 6.18645, 10.31075], [6.18645, 4.1243, 10.31075], [6.18645, 6.18645, 8.2486], [4.1243, 8.2486, 0.0], [4.1243, 10.31075, 2.06215], [6.18645, 8.2486, 2.06215], [6.18645, 10.31075, 0.0], [4.1243, 8.2486, 4.1243], [4.1243, 10.31075, 6.18645], [6.18645, 8.2486, 6.18645], [6.18645, 10.31075, 4.1243], [4.1243, 8.2486, 8.2486], [4.1243, 10.31075, 10.31075], [6.18645, 8.2486, 10.31075], [6.18645, 10.31075, 8.2486], [8.2486, 0.0, 0.0], [8.2486, 2.06215, 2.06215], [10.31075, 0.0, 2.06215], [10.31075, 2.06215, 0.0], [8.2486, 0.0, 4.1243], [8.2486, 2.06215, 6.18645], [10.31075, 0.0, 6.18645], [10.31075, 2.06215, 4.1243], [8.2486, 0.0, 8.2486], [8.2486, 2.06215, 10.31075], [10.31075, 0.0, 10.31075], [10.31075, 2.06215, 8.2486], [8.2486, 4.1243, 0.0], [8.2486, 6.18645, 2.06215], [10.31075, 4.1243, 2.06215], [10.31075, 6.18645, 0.0], [8.2486, 4.1243, 4.1243], [8.2486, 6.18645, 6.18645], [10.31075, 4.1243, 6.18645], [10.31075, 6.18645, 4.1243], [8.2486, 4.1243, 8.2486], [8.2486, 6.18645, 10.31075], [10.31075, 4.1243, 10.31075], [10.31075, 6.18645, 8.2486], [8.2486, 8.2486, 0.0], [8.2486, 10.31075, 2.06215], [10.31075, 8.2486, 2.06215], [10.31075, 10.31075, 0.0], [8.2486, 8.2486, 4.1243], [8.2486, 10.31075, 6.18645], [10.31075, 8.2486, 6.18645], [10.31075, 10.31075, 4.1243], [8.2486, 8.2486, 8.2486], [8.2486, 10.31075, 10.31075], [10.31075, 8.2486, 10.31075], [10.31075, 10.31075, 8.2486]]}}, {"cell": "grain with one Bi", "site": "in place of one Au, 12 neighbours at 3.00 Å and the next at 4.12", "energy_from_the_grain_eV": 0.0, "k_mesh": [6, 6, 6], "energy_eV": -1420905.228588568, "stress_GPa": [[-0.9198, -0.0, -0.0], [-0.0, -0.9198, -0.0], [-0.0, -0.0, -0.9198]], "total_site_moment_bohr_magnetons": 0.0, "start_made_by": "relaxation in the learned potential PET-OMat", "start_angstrom": {"symbols": ["Bi", "Au", "Au", "Au", "Au", "Au", "Au", "Au", "Au", "Au", "Au", "Au", "Au", "Au", "Au", "Au", "Au", "Au", "Au", "Au", "Au", "Au", "Au", "Au", "Au", "Au", "Au", "Au", "Au", "Au", "Au", "Au", "Au", "Au", "Au", "Au", "Au", "Au", "Au", "Au", "Au", "Au", "Au", "Au", "Au", "Au", "Au", "Au", "Au", "Au", "Au", "Au", "Au", "Au", "Au", "Au", "Au", "Au", "Au", "Au", "Au", "Au", "Au", "Au", "Au", "Au", "Au", "Au", "Au", "Au", "Au", "Au", "Au", "Au", "Au", "Au", "Au", "Au", "Au", "Au", "Au", "Au", "Au", "Au", "Au", "Au", "Au", "Au", "Au", "Au", "Au", "Au", "Au", "Au", "Au", "Au", "Au", "Au", "Au", "Au", "Au", "Au", "Au", "Au", "Au", "Au", "Au", "Au"], "cell": [[12.3729, 0.0, 0.0], [0.0, 12.3729, 0.0], [0.0, 0.0, 12.3729]], "positions": [[0.001142, 0.002503, 0.005775], [0.001142, 2.131027, 2.134299], [2.129666, 0.002503, 2.134299], [2.129666, 2.131027, 0.005775], [0.001142, 0.002503, 4.115038], [0.001142, 2.059669, 6.192225], [2.058307, 0.002503, 6.192225], [2.073823, 2.075184, 4.149058], [0.001142, 0.002503, 8.269412], [0.001142, 2.131027, 10.250151], [2.129666, 0.002503, 10.250151], [2.073823, 2.075184, 8.235392], [0.001142, 4.111766, 0.005775], [0.001142, 6.188953, 2.062941], [2.073823, 4.145786, 2.078456], [2.058307, 6.188953, 0.005775], [0.001142, 4.155578, 4.15885], [0.001142, 6.188953, 6.192225], [2.071092, 4.131105, 6.192225], [2.071092, 6.188953, 4.134377], [0.001142, 4.155578, 8.2256], [0.001142, 6.188953, 10.321509], [2.073823, 4.145786, 10.305994], [2.071092, 6.188953, 8.250073], [0.001142, 8.26614, 0.005775], [0.001142, 10.246879, 2.134299], [2.073823, 8.23212, 2.078456], [2.129666, 10.246879, 0.005775], [0.001142, 8.222328, 4.15885], [0.001142, 10.318237, 6.192225], [2.071092, 8.246802, 6.192225], [2.073823, 10.302722, 4.149058], [0.001142, 8.222328, 8.2256], [0.001142, 10.246879, 10.250151], [2.073823, 8.23212, 10.305994], [2.073823, 10.302722, 8.235392], [4.110405, 0.002503, 0.005775], [4.144425, 2.075184, 2.078456], [6.187592, 0.002503, 2.062941], [6.187592, 2.059669, 0.005775], [4.154217, 0.002503, 4.15885], [4.129743, 2.072453, 6.192225], [6.187592, 0.002503, 6.192225], [6.187592, 2.072453, 4.134377], [4.154217, 0.002503, 8.2256], [4.144425, 2.075184, 10.305994], [6.187592, 0.002503, 10.321509], [6.187592, 2.072453, 8.250073], [4.154217, 4.155578, 0.005775], [4.129743, 6.188953, 2.075725], [6.187592, 4.131105, 2.075725], [6.187592, 6.188953, 0.005775], [4.129855, 4.131217, 4.134489], [4.129975, 6.188953, 6.192225], [6.187592, 4.131336, 6.192225], [6.187592, 6.188953, 4.134608], [4.129855, 4.131217, 8.249961], [4.129743, 6.188953, 10.308725], [6.187592, 4.131105, 10.308725], [6.187592, 6.188953, 8.249842], [4.154217, 8.222328, 0.005775], [4.144425, 10.302722, 2.078456], [6.187592, 8.246802, 2.075725], [6.187592, 10.318237, 0.005775], [4.129855, 8.24669, 4.134489], [4.129743, 10.305453, 6.192225], [6.187592, 8.24657, 6.192225], [6.187592, 10.305453, 4.134377], [4.129855, 8.24669, 8.249961], [4.144425, 10.302722, 10.305994], [6.187592, 8.246802, 10.308725], [6.187592, 10.305453, 8.250073], [8.264778, 0.002503, 0.005775], [8.230758, 2.075184, 2.078456], [10.245517, 0.002503, 2.134299], [10.245517, 2.131027, 0.005775], [8.220966, 0.002503, 4.15885], [8.24544, 2.072453, 6.192225], [10.316876, 0.002503, 6.192225], [10.30136, 2.075184, 4.149058], [8.220966, 0.002503, 8.2256], [8.230758, 2.075184, 10.305994], [10.245517, 0.002503, 10.250151], [10.30136, 2.075184, 8.235392], [8.220966, 4.155578, 0.005775], [8.24544, 6.188953, 2.075725], [10.30136, 4.145786, 2.078456], [10.316876, 6.188953, 0.005775], [8.245328, 4.131217, 4.134489], [8.245208, 6.188953, 6.192225], [10.304091, 4.131105, 6.192225], [10.304091, 6.188953, 4.134377], [8.245328, 4.131217, 8.249961], [8.24544, 6.188953, 10.308725], [10.30136, 4.145786, 10.305994], [10.304091, 6.188953, 8.250073], [8.220966, 8.222328, 0.005775], [8.230758, 10.302722, 2.078456], [10.30136, 8.23212, 2.078456], [10.245517, 10.246879, 0.005775], [8.245328, 8.24669, 4.134489], [8.24544, 10.305453, 6.192225], [10.304091, 8.246802, 6.192225], [10.30136, 10.302722, 4.149058], [8.245328, 8.24669, 8.249961], [8.230758, 10.302722, 10.305994], [10.30136, 8.23212, 10.305994], [10.30136, 10.302722, 8.235392]]}, "relaxed_by_dft_angstrom": {"symbols": ["Bi", "Au", "Au", "Au", "Au", "Au", "Au", "Au", "Au", "Au", "Au", "Au", "Au", "Au", "Au", "Au", "Au", "Au", "Au", "Au", "Au", "Au", "Au", "Au", "Au", "Au", "Au", "Au", "Au", "Au", "Au", "Au", "Au", "Au", "Au", "Au", "Au", "Au", "Au", "Au", "Au", "Au", "Au", "Au", "Au", "Au", "Au", "Au", "Au", "Au", "Au", "Au", "Au", "Au", "Au", "Au", "Au", "Au", "Au", "Au", "Au", "Au", "Au", "Au", "Au", "Au", "Au", "Au", "Au", "Au", "Au", "Au", "Au", "Au", "Au", "Au", "Au", "Au", "Au", "Au", "Au", "Au", "Au", "Au", "Au", "Au", "Au", "Au", "Au", "Au", "Au", "Au", "Au", "Au", "Au", "Au", "Au", "Au", "Au", "Au", "Au", "Au", "Au", "Au", "Au", "Au", "Au", "Au"], "cell": [[12.3729, 0.0, 0.0], [0.0, 12.3729, 0.0], [0.0, 0.0, 12.3729]], "positions": [[0.001142, 0.002503, 0.005775], [0.001142, 2.123732, 2.127004], [2.12237, 0.002503, 2.127004], [2.12237, 2.123732, 0.005775], [0.001142, 0.002503, 4.123432], [0.001142, 2.062196, 6.192225], [2.060835, 0.002503, 6.192225], [2.073243, 2.074605, 4.146803], [0.001142, 0.002503, 8.261018], [0.001142, 2.123732, 10.257446], [2.12237, 0.002503, 10.257446], [2.073243, 2.074605, 8.237647], [0.001142, 4.12016, 0.005775], [0.001142, 6.188953, 2.065468], [2.073243, 4.143531, 2.077877], [2.060835, 6.188953, 0.005775], [0.001142, 4.1508, 4.154072], [0.001142, 6.188953, 6.192225], [2.069695, 4.130866, 6.192225], [2.069695, 6.188953, 4.134138], [0.001142, 4.1508, 8.230378], [0.001142, 6.188953, 10.318982], [2.073243, 4.143531, 10.306573], [2.069695, 6.188953, 8.250312], [0.001142, 8.257746, 0.005775], [0.001142, 10.254174, 2.127004], [2.073243, 8.234375, 2.077877], [2.12237, 10.254174, 0.005775], [0.001142, 8.227106, 4.154072], [0.001142, 10.31571, 6.192225], [2.069695, 8.24704, 6.192225], [2.073243, 10.303301, 4.146803], [0.001142, 8.227106, 8.230378], [0.001142, 10.254174, 10.257446], [2.073243, 8.234375, 10.306573], [2.073243, 10.303301, 8.237647], [4.118799, 0.002503, 0.005775], [4.14217, 2.074605, 2.077877], [6.187592, 0.002503, 2.065468], [6.187592, 2.062196, 0.005775], [4.149439, 0.002503, 4.154072], [4.129505, 2.071056, 6.192225], [6.187592, 0.002503, 6.192225], [6.187592, 2.071056, 4.134138], [4.149439, 0.002503, 8.230378], [4.14217, 2.074605, 10.306573], [6.187592, 0.002503, 10.318982], [6.187592, 2.071056, 8.250312], [4.149439, 4.1508, 0.005775], [4.129505, 6.188953, 2.074328], [6.187592, 4.130866, 2.074328], [6.187592, 6.188953, 0.005775], [4.129794, 4.131155, 4.134427], [4.128992, 6.188953, 6.192225], [6.187592, 4.130353, 6.192225], [6.187592, 6.188953, 4.133625], [4.129794, 4.131155, 8.250023], [4.129505, 6.188953, 10.310122], [6.187592, 4.130866, 10.310122], [6.187592, 6.188953, 8.250825], [4.149439, 8.227106, 0.005775], [4.14217, 10.303301, 2.077877], [6.187592, 8.24704, 2.074328], [6.187592, 10.31571, 0.005775], [4.129794, 8.246751, 4.134427], [4.129505, 10.30685, 6.192225], [6.187592, 8.247553, 6.192225], [6.187592, 10.30685, 4.134138], [4.129794, 8.246751, 8.250023], [4.14217, 10.303301, 10.306573], [6.187592, 8.24704, 10.310122], [6.187592, 10.30685, 8.250312], [8.256385, 0.002503, 0.005775], [8.233014, 2.074605, 2.077877], [10.252813, 0.002503, 2.127004], [10.252813, 2.123732, 0.005775], [8.225745, 0.002503, 4.154072], [8.245678, 2.071056, 6.192225], [10.314348, 0.002503, 6.192225], [10.30194, 2.074605, 4.146803], [8.225745, 0.002503, 8.230378], [8.233014, 2.074605, 10.306573], [10.252813, 0.002503, 10.257446], [10.30194, 2.074605, 8.237647], [8.225745, 4.1508, 0.005775], [8.245678, 6.188953, 2.074328], [10.30194, 4.143531, 2.077877], [10.314348, 6.188953, 0.005775], [8.245389, 4.131155, 4.134427], [8.246192, 6.188953, 6.192225], [10.305488, 4.130866, 6.192225], [10.305488, 6.188953, 4.134138], [8.245389, 4.131155, 8.250023], [8.245678, 6.188953, 10.310122], [10.30194, 4.143531, 10.306573], [10.305488, 6.188953, 8.250312], [8.225745, 8.227106, 0.005775], [8.233014, 10.303301, 2.077877], [10.30194, 8.234375, 2.077877], [10.252813, 10.254174, 0.005775], [8.245389, 8.246751, 4.134427], [8.245678, 10.30685, 6.192225], [10.305488, 8.24704, 6.192225], [10.30194, 10.303301, 4.146803], [8.245389, 8.246751, 8.250023], [8.233014, 10.303301, 10.306573], [10.30194, 8.234375, 10.306573], [10.30194, 10.303301, 8.237647]]}}, {"cell": "close-packed stack, pure, with no fault", "dft_version": "0.2.0", "k_mesh": [15, 15, 5], "energy_eV": -315924.10330173257, "stress_GPa": [[-0.015, 0.0, -0.0], [0.0, -0.015, -0.0], [-0.0, -0.0, -0.097]], "total_site_moment_bohr_magnetons": 0.0, "start_made_by": "the ideal lattice", "start_angstrom": {"symbols": ["Au", "Au", "Au", "Au", "Au", "Au", "Au", "Au", "Au", "Au", "Au", "Au", "Au", "Au", "Au", "Au", "Au", "Au", "Au", "Au", "Au", "Au", "Au", "Au"], "cell": [[5.832217, -0.0, -0.0], [2.916108, 5.050848, -0.0], [0.0, -0.0, 14.285955]], "positions": [[0.0, 0.0, 0.0], [1.458054, 2.525424, -0.0], [2.916108, -0.0, -0.0], [4.374163, 2.525424, -0.0], [1.458054, 0.841808, 2.380993], [2.916108, 3.367232, 2.380993], [4.374163, 0.841808, 2.380993], [5.832217, 3.367232, 2.380993], [2.916108, 1.683616, 4.761985], [4.374163, 4.20904, 4.761985], [5.832217, 1.683616, 4.761985], [7.290271, 4.20904, 4.761985], [4.374163, 2.525424, 7.142978], [2.916108, -0.0, 7.142978], [1.458054, 2.525424, 7.142978], [-0.0, -0.0, 7.142978], [5.832217, 3.367232, 9.52397], [4.374163, 0.841808, 9.52397], [2.916108, 3.367232, 9.52397], [1.458054, 0.841808, 9.52397], [7.290271, 4.20904, 11.904963], [5.832217, 1.683616, 11.904963], [4.374163, 4.20904, 11.904963], [2.916108, 1.683616, 11.904963]]}, "relaxed_by_dft_angstrom": {"symbols": ["Au", "Au", "Au", "Au", "Au", "Au", "Au", "Au", "Au", "Au", "Au", "Au", "Au", "Au", "Au", "Au", "Au", "Au", "Au", "Au", "Au", "Au", "Au", "Au"], "cell": [[5.832217, 0.0, 0.0], [2.916108, 5.050848, 0.0], [0.0, 0.0, 14.285955]], "positions": [[0.0, 0.0, 0.0], [1.458054, 2.525424, 0.0], [2.916109, 0.0, 0.0], [4.374163, 2.525424, 0.0], [1.458054, 0.841808, 2.380993], [2.916108, 3.367232, 2.380993], [4.374163, 0.841808, 2.380993], [5.832217, 3.367232, 2.380993], [2.916108, 1.683616, 4.761985], [4.374162, 4.20904, 4.761985], [5.832217, 1.683616, 4.761985], [7.290271, 4.20904, 4.761985], [4.374163, 2.525424, 7.142978], [2.916109, 0.0, 7.142978], [1.458054, 2.525424, 7.142978], [0.0, 0.0, 7.142978], [5.832217, 3.367232, 9.52397], [4.374163, 0.841808, 9.52397], [2.916108, 3.367232, 9.52397], [1.458054, 0.841808, 9.52397], [7.290271, 4.20904, 11.904963], [5.832217, 1.683616, 11.904963], [4.374162, 4.20904, 11.904963], [2.916108, 1.683616, 11.904963]]}}, {"cell": "close-packed stack, pure, with a fault", "dft_version": "0.2.0", "k_mesh": [15, 15, 5], "energy_eV": -315924.04367956345, "stress_GPa": [[0.1428, 0.0055, 0.0061], [0.0055, 0.1492, -0.0035], [0.0061, -0.0035, -0.6227]], "total_site_moment_bohr_magnetons": 0.0, "start_made_by": "the ideal lattice", "start_angstrom": {"symbols": ["Au", "Au", "Au", "Au", "Au", "Au", "Au", "Au", "Au", "Au", "Au", "Au", "Au", "Au", "Au", "Au", "Au", "Au", "Au", "Au", "Au", "Au", "Au", "Au"], "cell": [[5.832217, -0.0, -0.0], [2.916108, 5.050848, -0.0], [-1.458054, 0.841808, 14.285955]], "positions": [[0.0, 0.0, 0.0], [1.458054, 2.525424, -0.0], [2.916108, -0.0, -0.0], [4.374163, 2.525424, -0.0], [1.458054, 0.841808, 2.380993], [2.916108, 3.367232, 2.380993], [4.374163, 0.841808, 2.380993], [5.832217, 3.367232, 2.380993], [2.916108, 1.683616, 4.761985], [4.374163, 4.20904, 4.761985], [5.832217, 1.683616, 4.761985], [7.290271, 4.20904, 4.761985], [4.374163, 2.525424, 7.142978], [5.832217, 5.050848, 7.142978], [1.458054, 2.525424, 7.142978], [2.916108, 5.050848, 7.142978], [5.832217, 3.367232, 9.52397], [4.374163, 0.841808, 9.52397], [2.916108, 3.367232, 9.52397], [1.458054, 0.841808, 9.52397], [1.458054, 4.20904, 11.904963], [0.0, 1.683616, 11.904963], [4.374163, 4.20904, 11.904963], [2.916108, 1.683616, 11.904963]]}, "relaxed_by_dft_angstrom": {"symbols": ["Au", "Au", "Au", "Au", "Au", "Au", "Au", "Au", "Au", "Au", "Au", "Au", "Au", "Au", "Au", "Au", "Au", "Au", "Au", "Au", "Au", "Au", "Au", "Au"], "cell": [[5.832217, 0.0, 0.0], [2.916108, 5.050848, 0.0], [-1.458054, 0.841808, 14.285955]], "positions": [[-7.6e-05, 4.4e-05, 0.008715], [1.457978, 2.525468, 0.008715], [2.916033, 4.4e-05, 0.008715], [4.374087, 2.525468, 0.008715], [1.45807, 0.841799, 2.394103], [2.916124, 3.367223, 2.394103], [4.374178, 0.841799, 2.394103], [5.832232, 3.367223, 2.394103], [2.916099, 1.683621, 4.766628], [4.374153, 4.209045, 4.766628], [5.832208, 1.683621, 4.766628], [7.290262, 4.209045, 4.766628], [4.374172, 2.525419, 7.138335], [5.832226, 5.050843, 7.138335], [1.458063, 2.525419, 7.138335], [2.916117, 5.050843, 7.138335], [5.832201, 3.367241, 9.51086], [4.374147, 0.841817, 9.51086], [2.916093, 3.367241, 9.51086], [1.458039, 0.841817, 9.51086], [1.45813, 4.208996, 11.896248], [7.6e-05, 1.683572, 11.896248], [4.374238, 4.208996, 11.896248], [2.916184, 1.683572, 11.896248]]}}, {"cell": "close-packed stack, one Bi, with no fault", "k_mesh": [15, 15, 5], "energy_eV": -315170.89322408976, "stress_GPa": [[-0.0516, 0.0, 0.0], [0.0, -0.0516, -0.0], [0.0, -0.0, -0.0658]], "total_site_moment_bohr_magnetons": 0.0, "start_made_by": "the ideal lattice", "start_angstrom": {"symbols": ["Bi", "Au", "Au", "Au", "Au", "Au", "Au", "Au", "Au", "Au", "Au", "Au", "Au", "Au", "Au", "Au", "Au", "Au", "Au", "Au", "Au", "Au", "Au", "Au"], "cell": [[5.884543, 0.0, -0.0], [2.942271, 5.096163, -0.0], [0.0, 0.0, 14.414127]], "positions": [[0.0, 0.0, 0.0], [1.471136, 2.548082, -0.0], [2.942271, 0.0, -0.0], [4.413407, 2.548082, -0.0], [1.471136, 0.849361, 2.402354], [2.942271, 3.397442, 2.402354], [4.413407, 0.849361, 2.402354], [5.884543, 3.397442, 2.402354], [2.942271, 1.698721, 4.804709], [4.413407, 4.246803, 4.804709], [5.884543, 1.698721, 4.804709], [7.355678, 4.246803, 4.804709], [4.413407, 2.548082, 7.207063], [2.942271, 0.0, 7.207063], [1.471136, 2.548082, 7.207063], [-0.0, 0.0, 7.207063], [5.884543, 3.397442, 9.609418], [4.413407, 0.849361, 9.609418], [2.942271, 3.397442, 9.609418], [1.471136, 0.849361, 9.609418], [7.355678, 4.246803, 12.011772], [5.884543, 1.698721, 12.011772], [4.413407, 4.246803, 12.011772], [2.942271, 1.698721, 12.011772]]}, "relaxed_by_dft_angstrom": {"symbols": ["Bi", "Au", "Au", "Au", "Au", "Au", "Au", "Au", "Au", "Au", "Au", "Au", "Au", "Au", "Au", "Au", "Au", "Au", "Au", "Au", "Au", "Au", "Au", "Au"], "cell": [[5.884543, 0.0, 0.0], [2.942271, 5.096163, 0.0], [0.0, 0.0, 14.414127]], "positions": [[0.0, 0.0, -0.0], [1.471136, 2.548082, -0.0], [2.942272, 0.0, -0.0], [4.413407, 2.548082, -0.0], [1.494262, 0.862713, 2.513836], [2.942271, 3.370738, 2.513836], [4.390281, 0.862713, 2.513836], [5.884543, 3.397442, 2.406765], [2.942271, 1.698721, 4.889459], [4.420594, 4.242653, 4.842649], [5.884543, 1.707021, 4.842649], [7.348491, 4.242653, 4.842649], [4.413407, 2.548082, 7.207063], [2.942272, 0.0, 7.207063], [1.471136, 2.548082, 7.207063], [0.0, 0.0, 7.207063], [5.884543, 3.397442, 9.524667], [4.40622, 0.85351, 9.571478], [2.942271, 3.389143, 9.571478], [1.478323, 0.85351, 9.571478], [7.332552, 4.233451, 11.90029], [5.884543, 1.725425, 11.90029], [4.436533, 4.233451, 11.90029], [2.942271, 1.698721, 12.007362]]}}, {"cell": "close-packed stack, one Bi in layer 1 from a fault", "k_mesh": [15, 15, 5], "energy_eV": -315170.9343937466, "stress_GPa": [[0.0453, -0.0094, -0.0269], [-0.0094, 0.0345, 0.0155], [-0.0269, 0.0155, -0.0184]], "total_site_moment_bohr_magnetons": 0.0, "start_made_by": "the ideal lattice", "start_angstrom": {"symbols": ["Bi", "Au", "Au", "Au", "Au", "Au", "Au", "Au", "Au", "Au", "Au", "Au", "Au", "Au", "Au", "Au", "Au", "Au", "Au", "Au", "Au", "Au", "Au", "Au"], "cell": [[5.884543, 0.0, -0.0], [2.942271, 5.096163, -0.0], [-1.471136, 0.849361, 14.414127]], "positions": [[0.0, 0.0, 0.0], [1.471136, 2.548082, -0.0], [2.942271, 0.0, -0.0], [4.413407, 2.548082, -0.0], [1.471136, 0.849361, 2.402354], [2.942271, 3.397442, 2.402354], [4.413407, 0.849361, 2.402354], [5.884543, 3.397442, 2.402354], [2.942271, 1.698721, 4.804709], [4.413407, 4.246803, 4.804709], [5.884543, 1.698721, 4.804709], [7.355678, 4.246803, 4.804709], [4.413407, 2.548082, 7.207063], [5.884543, 5.096163, 7.207063], [1.471136, 2.548082, 7.207063], [2.942271, 5.096163, 7.207063], [5.884543, 3.397442, 9.609418], [4.413407, 0.849361, 9.609418], [2.942271, 3.397442, 9.609418], [1.471136, 0.849361, 9.609418], [1.471136, 4.246803, 12.011772], [0.0, 1.698721, 12.011772], [4.413407, 4.246803, 12.011772], [2.942271, 1.698721, 12.011772]]}, "relaxed_by_dft_angstrom": {"symbols": ["Bi", "Au", "Au", "Au", "Au", "Au", "Au", "Au", "Au", "Au", "Au", "Au", "Au", "Au", "Au", "Au", "Au", "Au", "Au", "Au", "Au", "Au", "Au", "Au"], "cell": [[5.884543, 0.0, 0.0], [2.942271, 5.096163, 0.0], [-1.471136, 0.849361, 14.414127]], "positions": [[-0.001874, 0.001082, -0.006628], [1.48292, 2.541278, 0.007356], [2.939992, 0.016573, 0.010275], [4.397915, 2.541769, 0.010275], [1.492955, 0.862552, 2.518037], [2.941757, 3.37195, 2.518037], [4.391741, 0.861869, 2.520286], [5.883621, 3.397974, 2.390451], [2.940927, 1.699498, 4.895283], [4.424421, 4.240444, 4.838536], [5.886426, 1.711188, 4.838148], [7.345824, 4.238939, 4.838148], [4.419157, 2.549009, 7.20721], [5.886614, 5.09072, 7.20721], [1.465915, 2.551096, 7.218998], [2.94085, 5.096983, 7.18793], [5.870219, 3.405712, 9.563458], [4.415186, 0.848334, 9.555149], [2.956152, 3.406737, 9.553567], [1.470026, 0.832693, 9.553567], [1.473423, 4.22084, 11.896655], [0.023628, 1.709722, 11.896655], [4.413773, 4.246591, 12.027947], [2.922027, 1.71041, 11.894714]]}}, {"cell": "close-packed stack, one Bi in layer 2 from a fault", "k_mesh": [15, 15, 5], "energy_eV": -315170.85521320265, "stress_GPa": [[0.1027, -0.0094, -0.0321], [-0.0094, 0.0918, 0.0185], [-0.0321, 0.0185, -0.3677]], "total_site_moment_bohr_magnetons": 0.0, "start_made_by": "the ideal lattice", "start_angstrom": {"symbols": ["Au", "Au", "Au", "Au", "Bi", "Au", "Au", "Au", "Au", "Au", "Au", "Au", "Au", "Au", "Au", "Au", "Au", "Au", "Au", "Au", "Au", "Au", "Au", "Au"], "cell": [[5.884543, 0.0, -0.0], [2.942271, 5.096163, -0.0], [-1.471136, 0.849361, 14.414127]], "positions": [[0.0, 0.0, 0.0], [1.471136, 2.548082, -0.0], [2.942271, 0.0, -0.0], [4.413407, 2.548082, -0.0], [1.471136, 0.849361, 2.402354], [2.942271, 3.397442, 2.402354], [4.413407, 0.849361, 2.402354], [5.884543, 3.397442, 2.402354], [2.942271, 1.698721, 4.804709], [4.413407, 4.246803, 4.804709], [5.884543, 1.698721, 4.804709], [7.355678, 4.246803, 4.804709], [4.413407, 2.548082, 7.207063], [5.884543, 5.096163, 7.207063], [1.471136, 2.548082, 7.207063], [2.942271, 5.096163, 7.207063], [5.884543, 3.397442, 9.609418], [4.413407, 0.849361, 9.609418], [2.942271, 3.397442, 9.609418], [1.471136, 0.849361, 9.609418], [1.471136, 4.246803, 12.011772], [0.0, 1.698721, 12.011772], [4.413407, 4.246803, 12.011772], [2.942271, 1.698721, 12.011772]]}, "relaxed_by_dft_angstrom": {"symbols": ["Au", "Au", "Au", "Au", "Bi", "Au", "Au", "Au", "Au", "Au", "Au", "Au", "Au", "Au", "Au", "Au", "Au", "Au", "Au", "Au", "Au", "Au", "Au", "Au"], "cell": [[5.884543, 0.0, 0.0], [2.942271, 5.096163, 0.0], [-1.471136, 0.849361, 14.414127]], "positions": [[-0.026403, -0.010141, -0.09828], [1.466717, 2.576018, -0.09828], [2.961106, -0.010874, -0.101846], [4.410824, 2.549573, -0.001068], [1.471995, 0.848864, 2.400755], [2.94325, 3.396877, 2.415237], [4.41346, 0.850609, 2.413354], [5.883488, 3.396772, 2.413354], [2.967195, 1.710577, 4.916365], [4.415601, 4.21929, 4.916365], [5.862715, 1.711324, 4.915596], [7.355933, 4.246655, 4.810096], [4.415113, 2.547097, 7.29234], [5.89343, 5.091032, 7.242212], [1.472098, 2.556623, 7.236179], [2.935355, 5.091059, 7.236179], [5.890737, 3.398586, 9.605468], [4.415514, 0.843425, 9.605468], [2.937121, 3.400416, 9.598912], [1.470286, 0.849852, 9.590252], [1.48179, 4.240651, 11.962634], [0.000381, 1.698501, 11.962437], [4.404413, 4.242527, 11.953769], [2.941478, 1.708648, 11.953769]]}}, {"cell": "close-packed stack, one Bi in layer 3 from a fault", "k_mesh": [15, 15, 5], "energy_eV": -315170.8111778635, "stress_GPa": [[0.1237, -0.0112, -0.037], [-0.0112, 0.1108, 0.0213], [-0.037, 0.0213, -0.5617]], "total_site_moment_bohr_magnetons": 0.0, "start_made_by": "the ideal lattice", "start_angstrom": {"symbols": ["Au", "Au", "Au", "Au", "Au", "Au", "Au", "Au", "Bi", "Au", "Au", "Au", "Au", "Au", "Au", "Au", "Au", "Au", "Au", "Au", "Au", "Au", "Au", "Au"], "cell": [[5.884543, 0.0, -0.0], [2.942271, 5.096163, -0.0], [-1.471136, 0.849361, 14.414127]], "positions": [[0.0, 0.0, 0.0], [1.471136, 2.548082, -0.0], [2.942271, 0.0, -0.0], [4.413407, 2.548082, -0.0], [1.471136, 0.849361, 2.402354], [2.942271, 3.397442, 2.402354], [4.413407, 0.849361, 2.402354], [5.884543, 3.397442, 2.402354], [2.942271, 1.698721, 4.804709], [4.413407, 4.246803, 4.804709], [5.884543, 1.698721, 4.804709], [7.355678, 4.246803, 4.804709], [4.413407, 2.548082, 7.207063], [5.884543, 5.096163, 7.207063], [1.471136, 2.548082, 7.207063], [2.942271, 5.096163, 7.207063], [5.884543, 3.397442, 9.609418], [4.413407, 0.849361, 9.609418], [2.942271, 3.397442, 9.609418], [1.471136, 0.849361, 9.609418], [1.471136, 4.246803, 12.011772], [0.0, 1.698721, 12.011772], [4.413407, 4.246803, 12.011772], [2.942271, 1.698721, 12.011772]]}, "relaxed_by_dft_angstrom": {"symbols": ["Au", "Au", "Au", "Au", "Au", "Au", "Au", "Au", "Bi", "Au", "Au", "Au", "Au", "Au", "Au", "Au", "Au", "Au", "Au", "Au", "Au", "Au", "Au", "Au"], "cell": [[5.884543, 0.0, 0.0], [2.942271, 5.096163, 0.0], [-1.471136, 0.849361, 14.414127]], "positions": [[-0.003978, 0.002297, -0.079855], [1.463886, 2.552267, -0.030044], [2.941511, -0.006103, -0.02463], [4.418312, 2.551792, -0.02463], [1.444668, 0.837516, 2.306375], [2.939295, 3.426287, 2.306375], [4.435048, 0.836866, 2.307263], [5.883655, 3.397955, 2.410396], [2.94107, 1.699415, 4.807918], [4.412564, 4.247289, 4.807441], [5.883392, 1.69959, 4.80943], [7.354351, 4.247364, 4.80943], [4.439063, 2.560662, 7.310997], [5.886476, 5.067655, 7.310997], [1.448781, 2.560988, 7.313004], [2.943254, 5.095596, 7.206561], [5.884329, 3.397566, 9.684996], [4.422909, 0.843875, 9.633389], [2.945485, 3.406511, 9.631315], [1.464889, 0.842043, 9.631315], [1.47779, 4.24171, 12.003631], [0.007738, 1.695505, 12.003631], [4.410564, 4.248444, 12.015829], [2.938547, 1.700872, 11.99013]]}}], "run_times": ["r²SCAN equation of state in the DFT code (1 atoms): 14 s on 16 vCPUs (Intel Xeon).", "vibrations with the learned potential PET-OMat (108 atoms): 68 s on 16 vCPUs (Intel Xeon).", "search for sites, and vibrations, with the learned potential PET-OMat (108 atoms): 90 s on 16 vCPUs (AMD EPYC).", "r²SCAN relaxation, 4 runs (24 to 108 atoms): 36 to 346 s each on 16 vCPUs (AMD EPYC, Intel Xeon).", "r²SCAN relaxation, 4 runs (24 atoms): 57 to 1,468 s each on 60 vCPUs (AMD EPYC).", "search for states of lower symmetry with the learned potential PET-OMat (24 atoms): 19 s on 16 vCPUs (AMD EPYC)."]}